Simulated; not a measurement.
{"formula": "BaSrZn2F8", "space_group": "I-4", "property": "phonon spectrum", "method": {"name": "harmonic phonons by finite displacements in r²SCAN", "program": "The DFT code for the forces and phonopy 4.13 for the interpolation, with our own scripts for the force constants and sums", "known_error": "In our tests of r²SCAN on insulators without moments, the highest optical frequency at Γ, without any longitudinal shift, was typically 1.3% from the measured one (91 crystals) and the entropy at 298 K 1.2% (62), with nine in ten within about 6 and 4%, but one soft polar mode was 30% too low."}, "notes": ["The force constants are from frozen waves at 4 distinct wavevectors, on a superlattice that is at least 11 Å across.", "The LO–TO splitting is from Born charges and ε∞ found by perturbation theory with r²SCAN.", "The optical frequencies at Γ are without the shift of the longitudinal modes.", "The sums over the modes are given whether or not the crystal survives to each temperature, and leave out anharmonicity and thermal expansion.", "An instability between the calculated wavevectors could be missed, as could a weak one to a uniform strain.", "The Debye temperature is that of a Debye spectrum with the same mean frequency, and can lie far from the usual one, which rests on the sound waves.", "The dispersion's lines are in the reciprocal axes of the conventional cell, and run from Γ up to the wave that doubles the primitive cell. A point with * is interpolated, which is least sure for the lowest branches, and can make a real mode imaginary. At ζ = 0 the longitudinal modes have their shift for that direction.", "Wavevectors q are in the reciprocal axes of the conventional cell.", "The remaining notes are on the crystal's structure and ground state.", "The gap of a halide in r²SCAN is typically 25 to 35% too narrow, by our tests."], "structure": {"cell": {"a": 5.549, "c": 12.07}, "sites": [["Ba", "2a", 0, 0, 0], ["Sr", "2c", 0, 0.5, 0.25], ["Zn", "2b", 0, 0, 0.5], ["Zn", "2d", 0, 0.5, 0.75], ["F", "8g", 0.1422, 0.2528, 0.4136], ["F", "8g", 0.1651, 0.751, 0.828]], "relaxed_in": "r²SCAN", "starting_structure": "a calculated one from the Alexandria database"}, "values": {"has_imaginary_modes": false, "highest_frequency_cm-1": 502, "optical_frequencies_at_gamma_cm-1": [58, 58, 58, 90, 90, 110, 114, 123, 123, 144, 152, 163, 166, 166, 185, 185, 203, 204, 225, 225, 252, 252, 256, 270, 307, 402, 418, 425, 425, 444, 444, 469, 481], "highest_longitudinal_frequency_at_gamma_cm-1": 502, "frequencies_at_zone_boundary_cm-1": {"q = (1/2, 0, 1/2)": [32, 47, 64, 74, 83, 86, 96, 103, 115, 120, 122, 126, 131, 132, 154, 166, 174, 177, 188, 194, 223, 227, 238, 251, 254, 263, 283, 298, 403, 412, 430, 434, 450, 475, 482, 490], "q = (1/2, 1/2, 0)": [45, 57, 61, 66, 78, 81, 84, 96, 96, 112, 112, 116, 124, 130, 146, 160, 191, 200, 202, 206, 229, 231, 250, 254, 258, 262, 265, 276, 405, 414, 428, 439, 457, 465, 476, 481], "q = (0, 0, 1)": [48, 48, 54, 54, 72, 78, 78, 86, 109, 118, 118, 124, 139, 142, 142, 145, 184, 194, 200, 200, 225, 228, 228, 238, 253, 253, 313, 316, 425, 425, 437, 444, 444, 447, 473, 479]}, "dispersion_cm-1": {"(ζ, 0, 0)": {"ζ = 0": [0, 0, 0, 58, 58, 76, 90, 109, 110, 114, 123, 126, 144, 152, 163, 166, 170, 185, 187, 203, 204, 225, 250, 252, 256, 270, 276, 307, 402, 418, 425, 439, 444, 469, 481, 502], "ζ = 1/2*": [38, 55, 62, 67, 78, 90, 93, 104, 114, 116, 120, 125, 136, 144, 149, 156, 173, 180, 191, 194, 222, 230, 235, 250, 256, 262, 282, 298, 402, 413, 429, 434, 450, 475, 482, 490], "ζ = 1": [48, 48, 54, 54, 72, 78, 78, 86, 109, 118, 118, 124, 139, 142, 142, 145, 184, 194, 200, 200, 225, 228, 228, 238, 253, 253, 313, 316, 425, 425, 437, 444, 444, 447, 473, 479]}, "(ζ, ζ, 0)": {"ζ = 0": [0, 0, 0, 58, 58, 76, 90, 109, 110, 114, 123, 126, 144, 152, 163, 166, 170, 185, 187, 203, 204, 225, 250, 252, 256, 270, 276, 307, 402, 418, 425, 439, 444, 469, 481, 502], "ζ = 1/4*": [31, 43, 62, 70, 76, 82, 91, 103, 105, 118, 123, 125, 130, 138, 142, 157, 183, 188, 196, 203, 215, 231, 245, 250, 255, 266, 274, 294, 406, 414, 430, 432, 447, 474, 480, 493], "ζ = 1/2": [45, 57, 61, 66, 78, 81, 84, 96, 96, 112, 112, 116, 124, 130, 146, 160, 191, 200, 202, 206, 229, 231, 250, 254, 258, 262, 265, 276, 405, 414, 428, 439, 457, 465, 476, 481]}, "(0, 0, ζ)": {"ζ = 0": [0, 0, 0, 58, 58, 58, 90, 90, 114, 117, 123, 123, 152, 158, 166, 166, 181, 185, 185, 203, 205, 225, 225, 252, 252, 263, 307, 322, 416, 425, 425, 444, 444, 463, 469, 481], "ζ = 1/2*": [30, 30, 55, 55, 56, 66, 91, 91, 102, 115, 115, 132, 146, 151, 155, 155, 180, 194, 194, 200, 211, 226, 226, 253, 253, 254, 309, 320, 424, 425, 425, 444, 444, 457, 471, 480], "ζ = 1": [48, 48, 54, 54, 72, 78, 78, 86, 109, 118, 118, 124, 139, 142, 142, 145, 184, 194, 200, 200, 225, 228, 228, 238, 253, 253, 313, 316, 425, 425, 437, 444, 444, 447, 473, 479]}}, "density_of_states": {"bin_width_cm-1": 40, "percent_of_modes": [2, 13, 15, 14, 11, 9, 11, 4, 0, 0, 11, 7, 4]}, "mean_frequency_cm-1": 221, "mean_frequency_by_element_cm-1": {"Ba": 111, "Sr": 142, "Zn": 184, "F": 255}, "debye_temperature_of_the_mean_frequency_K": 425, "widest_gap_cm-1": 77, "branch_groups": [{"branches": 28, "range_cm-1": [0, 322], "kinetic_energy_percent": {"F": 61, "Zn": 17, "Ba": 11, "Sr": 11}}, {"branches": 8, "range_cm-1": [399, 502], "kinetic_energy_percent": {"F": 85, "Zn": 15}}], "zero_point_energy_meV_per_atom": 41.2, "vibrational_free_energy_meV_per_atom": {"50 K": 41, "100 K": 37, "200 K": 20, "298 K": -7, "600 K": -130, "1000 K": -351}, "vibrational_entropy_J_per_K_mol_atoms": {"50 K": 3.6, "100 K": 10.4, "200 K": 21.9, "298 K": 30.3, "600 K": 46.6, "1000 K": 59.1}, "isochoric_heat_capacity_J_per_K_mol_atoms": {"50 K": 6.5, "100 K": 13.2, "200 K": 19.7, "298 K": 22.1, "600 K": 24.2, "1000 K": 24.7}, "isochoric_specific_heat_at_298_K_J_per_g_K": 0.523, "mean_on_site_force_constant_N_per_m": {"Ba": 133, "Sr": 126, "Zn": 202, "F": 94}, "rms_displacement_along_one_axis_at_298_K_Å": {"Ba": 0.107, "Sr": 0.107, "Zn": 0.12, "F": 0.155}, "rms_displacement_along_one_axis_at_0_K_Å": {"Ba": 0.039, "Sr": 0.042, "Zn": 0.048, "F": 0.073}, "rms_displacement_by_axis_at_298_K_Å": {"Ba": {"c": 0.097, "perpendicular to c": 0.111}, "Sr": {"c": 0.098, "perpendicular to c": 0.111}, "Zn": {"c": 0.141, "perpendicular to c": 0.108}, "F": {"c": 0.148, "perpendicular to c": 0.158}}}, "ground_state": {"method": "r²SCAN", "program": "dft", "energy_above_hull_meV_per_atom": 45, "magnetic_order": "none"}, "notes_on_the_results": {"notes": ["The zone's boundary is listed only where a wave doubles the cell. The softest mode there has 42% of its kinetic energy on F, 30% on Zn, 15% on Sr and 13% on Ba. F moves furthest."]}, "run_times": {"this_property": ["r²SCAN single point, 85 runs: from 14 s (12 atoms, 4×4×4 k-mesh) to 36 s (24 atoms, 32 k-points) on 4 vCPUs (AMD EPYC), summing to 36 min.", "r²SCAN DFPT permittivity and Born charges with their ground state (12 atoms, 4×4×4 k-mesh, further k-points of its own for the field's response): 11 s on 16 vCPUs (AMD EPYC).", "phonopy, phonon spectrum and thermal properties from given force constants (12 atoms): 4 s on 4 vCPUs (AMD EPYC).", "phonopy, phonon density of states from given force constants (12 atoms): 2 s on 4 vCPUs (AMD EPYC).", "phonopy, phonon dispersion from given force constants (12 atoms): 2 s on 4 vCPUs (AMD EPYC).", "Together these used 2.5 vCPU-hours."]}}